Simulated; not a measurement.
{"formula": "Gd5Si3", "space_group": "P6_3/mcm", "property": "relaxed structure and ground state", "method": {"name": "r²SCAN", "program": "dft", "in_general": "The crystal is relaxed with density functional theory in a plane-wave PAW code, using r²SCAN, a meta-GGA functional, with spin. DFT starts from a learned potential's guess (PET-MAD or PET-OMat) where that lies near the starting structure, and from the starting structure too where the guess goes far. A few collinear magnetic orders are tried wherever a moment survives, and the relaxation keeps the starting symmetry unless such an order lowers it. All this is at 0 K, for perfectly ordered crystals, without zero-point energy, spin–orbit coupling, a Hubbard U or long-range dispersion forces."}, "structure": {"cell": {"a": 8.615, "c": 6.364}, "sites": [["Gd", "4d", "1/3", "2/3", 0], ["Gd", "6g", 0.2614, 0, 0.25], ["Si", "6g", 0.6162, 0, 0.25]], "relaxed_in": "r²SCAN", "starting_structure": "a measured one from the Crystallography Open Database", "before_relaxation": {"space_group": "P6_3/mcm", "cell": {"a": 8.513, "c": 6.421}, "sites": [["Gd", "4d", "1/3", "2/3", 0], ["Gd", "6g", 0.2424, 0, 0.25], ["Si", "6g", 0.6044, 0, 0.25]]}}, "values": {"volume_Å3_per_atom": 25.56, "density_g_per_cm3": 7.07, "formation_energy_eV_per_atom": -0.729, "cohesive_energy_eV_per_atom": 4.99, "band_gap_eV": 0.0, "magnetic_order": "ferromagnetic", "net_spin_moment_μB_per_formula_unit": 38.01, "largest_atomic_spin_moment_μB": 7.32}, "measured": ["Measured at an unlisted temperature: a = 8.513 Å and c = 6.421 Å (Journal of Solid State Chemistry 177, 415, 2004; COD 1533596). The relaxed volume is 1.5% larger. In the measured cell, the relaxed fractional coordinates put every atom within 0.17 Å of its measured place."], "notes_on_the_results": {"notes": ["Relaxed Gd₅Si₃: space group P6_3/mcm, 16 atoms in the primitive cell, 25.56 Å³ per atom, 7.07 g/cm³", "Neighbours: Gd1 has 6 Si at 3.12 Å and 8 Gd (2 at 3.18 and 6 at 3.60 Å). Gd2 has 5 Si (2 at 2.93, 1 at 3.06 and 2 at 3.35 Å) and 4 Gd at 3.60 Å. Si has 9 Gd at 2.93 to 3.35 Å. The shortest Si–Si distance is 3.76 Å.", "Formation energy: −0.729 eV per atom, from ferromagnetic hcp Gd (space group P6_3/mmc) and Si (space group Fd-3m).", "Cohesive energy: 4.99 eV per atom, from free atoms. The elements' own are Gd 4.02, Si 4.67. The calculated values leave out spin–orbit coupling, which hardly changes the cohesive energy of this crystal. That estimate has only the changes in the elements' own cohesive energies.", "Magnetism: ferromagnetic, with a net moment of 38.01 μB per formula unit (μ₀M = 2.166 T). The moments within atomic spheres, whose radii are about 0.4 of each atom's shortest bond and so grow with it, are Gd1 7.32, Gd2 7.23, Si −0.18 μB.", "This is the lowest state found from ten collinear starts. On the structure relaxed from parallel spins, rougher runs with fewer k-points give the states these energies in meV per Gd, by the share of pairs that are opposed: parallel, 0; half of Gd1–Gd1 at 3.18 Å, 1/4 of Gd1–Gd2 at 3.60 Å and 1/3 of Gd2–Gd2 at 3.90 Å, +49; none of Gd1–Gd1 at 3.18 Å, 1/3 of Gd1–Gd2 at 3.60 Å and 2/3 of Gd2–Gd2 at 3.90 Å, +53; all of Gd1–Gd1 at 3.18 Å, half of Gd1–Gd2 at 3.60 Å and 2/3 of Gd2–Gd2 at 3.90 Å, +82. With each relaxed and with the full k-points, the best other state lies 34 meV per Gd higher. The list leaves out further states, from +90 up.", "Band gap (r²SCAN): none, as the valence and conduction bands overlap, by at least 0.56 eV. The density of states at the Fermi level, averaged over about 0.1 eV, is 0.27 per eV per atom. Its spin polarisation is 92%, in favour of the majority spin."]}, "run_times": {"this_calculation": ["r²SCAN single point, 3 runs (16 atoms, spin-polarised): from 17 s (36 k-points) to 26 s (96 k-points, light settings) on 4 vCPUs (AMD EPYC), summing to 66 s.", "r²SCAN single point, 10 runs (spin-polarised): from 16 s (16 atoms, 96 k-points, light settings) to 63 s (32 atoms, 144 k-points) on 16 vCPUs, summing to 5.8 min.", "r²SCAN relaxation, 2 runs (spin-polarised, 6 steps): 38 s (16 atoms, 150 k-points) and 77 s (32 atoms, 75 k-points) on 16 vCPUs.", "r²SCAN single point with band energies, 4 runs (16 atoms, 288 k-points, spin-polarised): from 15 s (bands at 6 k-points) to 83 s (bands at 172 k-points) on 16 vCPUs, summing to 2.7 min.", "Together these used 2.8 vCPU-hours."]}}